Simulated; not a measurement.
{"formula": "NaLi2TiCl6", "space_group": "P1", "property": "magnetic ground state among collinear orders", "method": {"name": "r²SCAN+U (U = 1.4 eV on Ti)", "program": "dft", "known_error": "On oxides and halides with a U in our tests, it told rightly whether a magnet has a net moment or is an antiferromagnet in 158 of 184, missed measured ordered moments by 0.3 μB on average, and gave an order to 10 of 11 that really have none. Its competing phases and elements may have used any of our builds. Put on one zero, their energies agreed within 0.13 meV per atom in nine of ten, but about one magnetic run in fifty ended in another state."}, "notes": ["The moments are spins alone, and a site's is that within a sphere whose radius is about 0.4 of its atom's shortest bond.", "In our tests on five chlorides and bromides, the gap in r²SCAN with a U was up to 1.5 eV too narrow.", "A U can give moments to a compound with one d electron that really has none, as it does the metal SrVO₃, and VO₂, whose ions really pair.", "With a U, an order of the d orbitals can distort a crystal far more than it really does."], "caution": "Some of these results are doubtful; see the notes after them.", "structure": {"cell": {"a": 6.394, "b": 6.428, "c": 6.994, "alpha": 90.49, "beta": 116.89, "gamma": 119.6}, "sites": [["Na", "1a", 0, 0, 0], ["Li", "1a", 0.5906, 0.2942, 0.8907], ["Li", "1a", 0.6173, 0.815, 0.4207], ["Ti", "1a", 0.9829, 0.4912, 0.4696], ["Cl", "1a", 0.1193, 0.2405, 0.6906], ["Cl", "1a", 0.1267, 0.4341, 0.2168], ["Cl", "1a", 0.4567, 0.8854, 0.69], ["Cl", "1a", 0.5252, 0.0967, 0.213], ["Cl", "1a", 0.789, 0.6933, 0.2156], ["Cl", "1a", 0.814, 0.5715, 0.6925]], "relaxed_in": "r²SCAN+U (U = 1.4 eV on Ti)", "starting_structure": "a calculated one from the Alexandria database"}, "values": {"magnetic_order": "ferromagnetic", "kind_of_order_is_decided_in_this_method": false, "net_moment_μB_per_formula_unit": 1.0, "magnetisation_T": 0.055, "site_moments_μB": {"Ti": 0.84}}, "ground_state": {"method": "r²SCAN+U", "program": "dft", "energy_above_hull_meV_per_atom": 11}, "notes_on_the_results": {"notes": ["The lowest orders that were compared lie within 1 meV per magnetic atom of each other, so in this method the crystal would order only below about 10 K, if at all, unless other pairs of spins couple more strongly.", "The crystal's relaxation began in space group R3 with 10 atoms in the primitive cell, and didn't keep that symmetry.", "The magnetic order is undecided, since the lowest states are too close to rank with confidence. One of them has opposed spins and no net moment, and the values are for another.", "This is the lowest state found from nine collinear starts. With the full k-points, and relaxed only where that promised a gain, the best other state, in which the share of Ti–Ti pairs that are opposed is all at 6.39 Å, none at 6.43 Å and all at 6.99 Å, lies within 0.1 meV per Ti of it. The gap depends on the order: in r²SCAN+U and on the same k-points, another state, with opposed spins and no net moment, has a gap that is 0.12 eV wider.", "The electrons with a U may settle in several states, and this is the lowest that a search found in this cell. The orbitals with a U have less symmetry than the starting structure, and the atoms were free to follow. A run that starts from free atoms' orbitals, with high parallel spins, ends instead in a metal. That lies 44 meV per atom above the lowest state that a search of the orbitals finds, with both on a starting guess that a learned potential had relaxed and DFT hadn't."]}}